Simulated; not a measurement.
{"material": "amorphous Si₇₇B₁₂Zr₁₁ oxide", "nominal_atomic_percent": {"B": 4.08, "O": 65.99, "Si": 26.19, "Zr": 3.74}, "how_its_cells_were_made": "The learned potential PET-MAD-S 1.6 cooled 6 melts of about 100 atoms (starting temperature 4100 to 4500 K) at 110 to 120 K/ps, with its pressure corrected to DFT's, to 45% of their starting temperature, and then to 300 K in a few ps. VASP, in r²SCAN+rVV10 without spin, then relaxed each glass's atoms and volume at 0 K. Springs kept the hot anions from pairing. So fast a quench leaves more disorder than a real glass has, and the composition may really crystallise or unmix.", "cell": "Number 1 of 6. One cell's values scatter about the glass's.", "atoms_in_the_cell": {"B": 4, "O": 66, "Si": 26, "Zr": 4}, "structure": {"method": "A learned potential's quench, last relaxed in r²SCAN+rVV10 by our DFT code.", "cubic_cell_side_angstrom": 11.105, "positions_angstrom": {"B": [[5.75, 5.45, 7.33], [2.79, 4.31, 8.81], [6.94, 7.8, 3.89], [4.2, 0.4, 1.63]], "O": [[8.89, 7.22, 0.47], [1.25, 1.73, 10.92], [4.87, 8.37, 1.45], [1.64, 4.44, 9.59], [8.21, 5.97, 9.37], [10.79, 0.85, 4.78], [6.48, 7.65, 10.13], [1.94, 9.45, 8.79], [8.28, 5.17, 6.74], [3.12, 2.35, 6.17], [4.51, 8.75, 8.71], [0.58, 1.32, 2.37], [5.16, 5.1, 2.57], [10.11, 2.31, 9.74], [5.11, 0.89, 0.76], [11.01, 7.73, 2.04], [2.38, 0.8, 4.21], [2.71, 8.17, 10.89], [7.06, 7.08, 2.72], [5.9, 6.78, 7.65], [5.87, 4.5, 8.3], [7.86, 3.01, 8.99], [0.59, 9.99, 3.42], [7.46, 7.38, 5.09], [9.85, 5.34, 2.12], [1.25, 5.95, 6.36], [2.87, 7.92, 6.96], [9.33, 7.23, 7.11], [9.66, 6.06, 4.64], [3.81, 0.46, 9.54], [0.05, 5.95, 11.09], [0.71, 4.99, 3.82], [6.25, 8.96, 3.76], [5.98, 1.94, 7.31], [3.4, 10.62, 6.99], [5.66, 2.29, 9.86], [3.02, 5.73, 4.35], [2.42, 8.59, 2.33], [9.69, 3.4, 4.06], [9.6, 10.25, 1.02], [8.71, 9.4, 9.85], [7.02, 10.09, 1.47], [7.0, 2.63, 4.98], [7.72, 0.45, 5.69], [6.94, 5.55, 0.6], [6.99, 9.17, 8.0], [1.27, 6.95, 8.94], [5.53, 5.11, 6.02], [2.89, 0.68, 1.53], [10.47, 5.21, 8.53], [4.65, 10.66, 2.62], [6.29, 10.75, 9.89], [4.08, 2.98, 3.82], [1.06, 1.44, 8.29], [8.45, 0.86, 2.69], [7.4, 4.6, 3.27], [3.19, 5.45, 8.08], [0.07, 8.61, 10.57], [1.07, 7.59, 4.37], [8.17, 1.14, 0.06], [10.84, 10.97, 9.88], [8.35, 0.52, 8.6], [3.1, 6.24, 1.39], [2.22, 3.28, 1.65], [5.02, 0.91, 5.09], [3.43, 3.17, 8.76]], "Si": [[1.73, 1.78, 1.33], [6.7, 5.58, 2.2], [0.85, 0.46, 3.74], [0.48, 5.53, 9.62], [10.22, 6.6, 1.18], [5.96, 8.06, 8.62], [5.19, 0.79, 10.25], [5.74, 9.51, 2.29], [3.6, 1.7, 4.81], [7.58, 10.26, 9.04], [1.51, 6.1, 4.76], [10.16, 4.86, 3.65], [9.07, 5.86, 8.03], [3.27, 9.29, 7.82], [10.06, 9.8, 10.64], [0.3, 1.35, 9.69], [8.26, 0.06, 1.31], [6.29, 2.97, 8.56], [3.34, 7.83, 1.26], [0.97, 8.49, 3.02], [8.6, 1.74, 9.68], [8.64, 6.52, 5.78], [1.51, 8.4, 9.89], [6.4, 1.34, 5.84], [2.22, 6.57, 7.49], [7.62, 6.65, 10.7]], "Zr": [[3.13, 4.71, 2.61], [5.79, 4.09, 4.41], [2.97, 1.36, 7.92], [8.97, 1.56, 4.43]]}}, "density": {"method": "The volume that VASP's r²SCAN+rVV10 gave after the learned potential's quench.", "known_error": "It was 4% from the measured density (root mean square) in 45 oxide glasses and dense films.", "g_per_cm3": 2.66}, "thermal_conductivity": {"method": "Calculated by the harmonic theory of Allen and Feldman, in r²SCAN+rVV10 without spin, by our plane-wave PAW DFT code. That relaxed the cell's atoms again at its volume, to 0.003 eV/Å, and found its force constants by perturbation theory, at 500 eV and Γ. They were interpolated to 4×4×4 wavevectors, with the long-ranged forces of the Born charges. A mode's diffusivity sums its couplings to the others by the heat flux, and we gave that sum's delta function a Gaussian's standard deviation of 1.5 meV, which is four spacings of the lower half of the modes. The modes have Bose–Einstein statistics, and the structure is frozen at every temperature. Anharmonicity, the long free paths of sound waves, any electrons' heat and a film's interfaces are left out.", "known_error": "It usually reads low, and it failed its check on films. For about 55 bulk oxide glasses at room temperature, it gave a median 0.8 of the measured value, and 0.65 to 1.1 for eight in ten. About a quarter of those were measured as diffusivities, which we multiplied by our own heat capacities. For 19 oxide and nitride films the median was 0.8 too, but that range was 0.5 to 1.6, and it predicted the changes between one laboratory's films no better than assuming none. In–Zn and In–Ga–Zn oxides read 0.45 to 0.75, and no oxide of Hf or Zr could be checked. Other temperatures are nearly unchecked, and the cold values can be much lower still, as Si₃N₄'s was at 100 K.", "at_300_k_w_per_m_k": 0.747, "along_x_y_and_z_at_300_k_w_per_m_k": [0.812, 0.657, 0.772], "by_temperature_w_per_m_k": {"100 K": 0.381, "150 K": 0.521, "200 K": 0.618, "250 K": 0.691, "300 K": 0.747, "400 K": 0.826, "500 K": 0.878, "600 K": 0.913}}, "dielectric_response": {"method": "Perturbation theory in r²SCAN+rVV10 by our DFT code, on a shifted 2×2×2 mesh, with the ions' part from the harmonic modes at Γ. One soft mode can dominate that part in a cell.", "known_error": "These weren't themselves checked against measurements. In 356 oxide cells both constants were a median 2% above those of a method in VASP, whose static constant erred by about 25% against measured oxides. That one was 1.6 to 1.8 times too high for five of nine films with much La or Zr, and only 0.4 to 0.6 of the four highest measured constants, those of Nb₂O₅, SrTa₂O₆, LaLuO₃ and a bismuth borate.", "electronic_dielectric_constant": 2.46, "static_dielectric_constant": 4.98, "mean_born_charges_e": {"B": 2.37, "O": -1.71, "Si": 3.33, "Zr": 4.27}}, "run_times": ["r²SCAN+rVV10 relaxation, perturbation theory with a field and Allen–Feldman sums in our DFT code (100 atoms): 531 s on 16 vCPUs (AMD EPYC)."]}